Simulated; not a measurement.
{"formula": "Pt2CuAg", "space_group": "R3m", "property": "electric field gradients and quadrupole couplings", "method": {"name": "r²SCAN", "program": "our DFT code", "known_error": "In our tests on 74 crystals, 83 quadrupole couplings of various elements lay typically 10% from the measured ones, and within 25% four times in five, though small ones can be far off."}, "notes": ["The gradients are for atoms at rest. Vzz is the tensor's principal value of largest size. A coupling is the size of eQVzz/h, for the isotope's tabulated quadrupole moment Q (Stone, IAEA, INDC(NDS)-0833, 2021). A site's number counts its element's sites in the structure's order. The gradients are calculated with harder PAW data than usual, which can change the gradients at elements other than Pt by about a tenth.", "Spin–orbit coupling is left out, which can move the gradients at and beside Pt. In our tests it moved some heavy elements' by next to nothing, and Bi's in Bi₂Se₃ by over half."], "caution": "Some of these results are doubtful; see the notes after them.", "structure": {"cell": {"a": 2.757, "c": 27.064}, "sites": [["Pt", "3a", 0, 0, 0], ["Pt", "3a", 0, 0, 0.179], ["Cu", "3a", 0, 0, 0.5896], ["Ag", "3a", 0, 0, 0.4226]], "relaxed_in": "r²SCAN", "starting_structure": "a calculated one from the Alexandria database"}, "values": {"sites": {"Cu": {"Vzz_1e21_V_per_m2": -2.9, "asymmetry": 0.0, "isotope": "63Cu", "quadrupole_coupling_size_MHz": 15.4, "highest_NQR_line_MHz": 7.7}, "Ag": {"Vzz_1e21_V_per_m2": -4.49, "asymmetry": 0.0}}}, "ground_state": {"method": "r²SCAN", "program": "our DFT code", "energy_above_hull_meV_per_atom": 8, "magnetic_order": "none"}, "notes_on_the_results": {"notes": ["By Löwdin's projections, Pt1's d orbitals hold 9.09 electrons, and dxy + dx²−y² − (dxz + dyz)/2 − dz² is −0.26, with z along the axis of Vzz; Pt2's d orbitals hold 9.09 electrons, and dxy + dx²−y² − (dxz + dyz)/2 − dz² is −0.27, with z along the axis of Vzz. These counts move charge from anions to cations, so they compare only between sites with like neighbours, and to about 0.03 electron. A positive imbalance makes Vzz more positive, but uneven p orbitals, which aren't counted, often outweigh it.", "The gradient at Pt1 and Pt2 is what is left of large parts that cancel. In our repeats of gradients over 0.3 × 10²¹ V/m² that passed our other checks, our DFT code's and VASP's sizes differed by over a quarter at 3 of 36 sites of Pd and 12 of 55 of Pt.", "At Cu and Ag, a coarser mesh of k-points may change the gradient by up to a quarter, or by 0.04 × 10²¹ V/m² where it is small.", "The remaining notes are on the crystal's structure and ground state.", "Another structure of this formula, one from Alexandria in space group R-3m, lies 6 meV per atom below the crystal."]}, "run_times": {"this_property": ["Our DFT code, r²SCAN single point with electric field gradients (4 atoms, 16,000 k-points, 800 eV cutoff): 1.7 min on 16 vCPUs (Intel Xeon).", "Our DFT code, r²SCAN single point with electric field gradients (4 atoms, 6,912 k-points, 800 eV cutoff): 1.8 min on 4 vCPUs (AMD EPYC).", "Our DFT code, r²SCAN single point (4 atoms, 3,456 k-points): 50 s on 4 vCPUs (Intel Xeon).", "Together these used 37 vCPU-minutes."]}}